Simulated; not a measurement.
{"formula": "LaCuZn2Ga", "space_group": "Imm2", "property": "Bader charges", "method": {"name": "r²SCAN, with Bader's analysis of the density", "program": "our DFT code", "known_error": "In our tests on over 100 crystals, our DFT code's and VASP's mean charges of an element differed by 0.01 e in the median, and by about 0.3 e at most, in perchlorates, where our DFT code's match a calculation with all the electrons."}, "notes": ["Sites are numbered by element in the order of the structure's list, and are given only where an element's atoms differ by 0.05 e or more.", "A Bader charge is not an oxidation state: in a salt it's usually smaller, and in an alloy it also counts how the atoms share the space.", "Our own script averages the atoms' charges, and gives any maximum of the density on a bond between two like atoms of a non-metal or metalloid to those atoms.", "Electrons between the atoms, as in an electride, count as an atom's unless the density has a maximum there."], "structure": {"cell": {"a": 4.269, "b": 4.268, "c": 10.356}, "sites": [["La", "2a", 0, 0, 0], ["Cu", "2a", 0, 0, 0.377], ["Zn", "2a", 0, 0, 0.6141], ["Zn", "2b", 0, 0.5, 0.7526], ["Ga", "2b", 0, 0.5, 0.2546]], "relaxed_in": "r²SCAN", "starting_structure": "a calculated one from the Alexandria database"}, "values": {"mean_charges_e": {"La": 1.53, "Cu": -0.61, "Zn": -0.31, "Ga": -0.3}, "charges_of_unlike_sites_e": {"Zn1": -0.45, "Zn2": -0.18}, "mean_basin_volumes_Å3": {"La": 22.5, "Cu": 17.5, "Zn": 17.7, "Ga": 19.1}}, "ground_state": {"method": "r²SCAN", "program": "our DFT code", "energy_above_hull_meV_per_atom": 55, "magnetic_order": "none"}, "run_times": {"this_property": ["Our DFT code, r²SCAN single point with Bader charges (5 atoms, 960 k-points): 44 s on 4 vCPUs (AMD EPYC)."]}}